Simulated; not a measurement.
{"formula": "HfCr2", "space_group": "Fd-3m", "property": "relaxed structure and formation energy", "method": {"name": "r²SCAN", "program": "dft", "known_error": "On magnetic metals in our tests, it missed measured formation enthalpies by 0.08 eV per atom and volumes by 2% on average. Its competing phases and elements may have used one too. Put on one zero, their energies agreed within 0.13 meV per atom in nine of ten, but about one magnetic run in fifty ended in another state."}, "notes": ["A learned potential took the relaxation's first steps, and DFT finished it. No distortion of lower symmetry was looked for, except any that an order of spins or orbitals brings, so the crystal may be unstable against one.", "The values with spin–orbit coupling rest on a further run, with no atom moved and the spins started along c. All the others leave it out.", "The hull is built from a list of measured and predicted phases of these elements, in the same method. Most of those were relaxed by a learned potential and then loosely by DFT, which in a few left the potential's cell as it was.", "In our tests the cohesive energies of 22 transition metals missed by 0.4 eV per atom on average, and a compound carries its elements' errors in proportion.", "The states at the Fermi level are averaged over about 0.1 eV.", "r²SCAN puts the magnetic metals Cr, Fe and Co too low in energy beside many of their compounds, so one that has been made can seem unstable, most of all where that element is among its competing phases. In our tests, the formation energies of CoSb, Co₂P, Zr₂Co, HfCo₂, FeGe, FeSi and Cr₃Si lay about 0.1 to 0.2 eV per atom above measured ones, but those of Pt's alloys with Cr or Fe (CrPt₃, FePt, FePt₃ and Fe₃Pt) lay about as far below.", "r²SCAN can give a metal moments that are too large, or that the real one lacks, and can choose the wrong order."], "caution": "Some of these results are doubtful; see the notes after them.", "values": {"formation_energy_eV_per_atom": 0.085, "energy_above_hull_meV_per_atom": 85, "cohesive_energy_eV_per_atom": 4.36, "band_gap_eV": 0.0, "states_at_fermi_level_per_eV_per_atom": 0.43, "unenhanced_sommerfeld_coefficient_mJ_per_K2_per_mol_of_atoms": 1.02, "density_g_per_cm3": 9.96, "volume_Å3_per_atom": 15.7, "magnetic_order": "antiferromagnetic", "kind_of_order_is_decided_in_this_method": true, "net_moment_μB_per_formula_unit": 0.0, "formation_energy_with_spin_orbit_eV_per_atom": 0.081, "band_gap_with_spin_orbit_eV": 0.0, "states_at_fermi_level_with_spin_orbit_per_eV_per_atom": 0.47, "dimensions_of_bonding": 3, "is_polar": false, "nearest_neighbours_Å": {"Cr–Cr": 2.55, "Hf–Cr": 2.99}, "neighbours": {"Hf": "12 Cr at 2.99 Å and 4 Hf at 3.13 Å", "Cr": "6 Cr at 2.55 Å and 6 Hf at 2.99 Å [icosahedron]"}, "lowest_mixture_of_other_formulas": [{"formula": "Cr", "share_of_atoms": 0.667}, {"formula": "Hf", "share_of_atoms": 0.333}], "energy_above_that_mixture_meV_per_atom": 85}, "measured": ["Measured on Cr2Hf (C14, P63/mmc): density 10.2 g/cm³."], "structure": {"origin_choice": 2, "cell": {"a": 7.223}, "sites": [["Hf", "8a", 0.125, 0.125, 0.125], ["Cr", "16d", 0.5, 0.5, 0.5]], "relaxed_in": "r²SCAN", "before_relaxation": {"source": "a calculated one from the Materials Project", "space_group": "Fd-3m", "origin_choice": 2, "cell": {"a": 7.049}, "sites": [["Hf", "8a", 0.125, 0.125, 0.125], ["Cr", "16d", 0.5, 0.5, 0.5]]}}, "notes_on_the_results": {"notes": ["The formation energy is relative to hcp Hf and antiferromagnetic bcc Cr.", "Another structure of this formula, one from the Materials Project in space group Cmcm, lies 14 meV per atom above the crystal.", "The relaxed crystal is itself among the listed phases, one from the Materials Project, and the Materials Project or the COD lists a sample in its space group.", "In its magnetic order, a distortion strains the crystal by up to 2.7% and shifts atoms by up to 0.03 Å, which is averaged out in the structure that is given."]}, "run_times": {"relaxation_and_ground_state": ["r²SCAN single point, 21 runs: from 5 s (6 atoms, 7×7×7 k-mesh, light settings) to 74 s (12 atoms, 216 k-points, spin-polarised, light settings) on 4 vCPUs (AMD EPYC), summing to 7.4 min.", "r²SCAN single point (12 atoms, 490 k-points, spin-polarised): 28 s on 16 vCPUs (AMD EPYC).", "r²SCAN relaxation, 2 runs (6 atoms, 432 k-points): 6 s (2 steps) and 9 s (4 steps) on 4 vCPUs (AMD EPYC).", "r²SCAN relaxation (12 atoms, 245 k-points, spin-polarised, 7 steps): 40 s on 16 vCPUs (AMD EPYC).", "r²SCAN single point, 5 runs (spin-polarised, light settings): from 11 s (6 atoms, 7×7×7 k-mesh) to 3.6 min (12 atoms, 256 k-points) on 4 vCPUs (AMD EPYC), summing to 7.7 min.", "r²SCAN single point with band energies (12 atoms, 490 k-points, bands at 138 k-points, spin-polarised): 55 s on 16 vCPUs (AMD EPYC).", "r²SCAN single point with density of states (12 atoms, 108 k-points, 864-point k-mesh for the density of states, spin-polarised): 20 s on 16 vCPUs (AMD EPYC).", "r²SCAN+SOC single point with density of states (12 atoms, 108 k-points, 864-point k-mesh for the density of states): 3.9 min on 16 vCPUs (AMD EPYC).", "Together these used 2.7 vCPU-hours."]}}